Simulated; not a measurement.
{"formula": "YSc5N6", "space_group": "C2/m", "property": "surface energy and band edges", "of": {"face": "(1 3 1)", "termination": "YSc5N6, with YSc5N6 at 2.29 Å beneath it as cut"}, "method": {"name": "r²SCAN on a slab, with HSE06 for the band edges that are marked so", "program": "dft", "known_error": "In our tests on ten faces, ionisation energies were on average 0.4 eV off in HSE06 and 0.8 in r²SCAN, and up to 1.1 and 1.7 too low (MgO), and seven faces' affinities 0.3 and 0.4 eV off on average, and up to 0.9 and 1.2; the surface energy is untested."}, "notes": ["The cut breaks 16.0 Sc–N (2.21 to 2.31 Å) and 3.2 Y–N (2.35 Å) bonds per nm², for the two new faces together.", "The slab is bare and stoichiometric. A learned potential (PET-OMat) chose its cut and starting positions, from which r²SCAN relaxed it, with its middle held. A reconstruction may have been missed."], "caution": "The crystal's structure or ground state is in some doubt; see the notes after the results.", "structure": {"cell": {"a": 5.6, "b": 9.701, "c": 5.595, "beta": 109.46}, "sites": [["Y", "2a", 0, 0, 0], ["Sc", "2d", 0, 0.5, 0.5], ["Sc", "4g", 0, 0.3337, 0], ["Sc", "4h", 0, 0.1689, 0.5], ["N", "4i", 0.2582, 0, 0.7446], ["N", "8j", 0.2434, 0.3284, 0.7453]], "relaxed_in": "r²SCAN", "starting_structure": "a calculated one from the Alexandria database", "slab": {"atoms": 96, "thickness_A": 18.3, "surface_cell": {"a": 7.23, "b": 9.14, "gamma": 108.4}}}, "values": {"surface_energy_J_per_m2": 1.26, "ionisation_energy_eV": 3.62, "electron_affinity_eV": 3.25, "ionisation_energy_hse06_eV": 3.96, "electron_affinity_hse06_eV": 3.0, "gap_at_face_eV": 0.38, "tensile_surface_stress_averaged_over_directions_N_per_m": 3.0, "outer_atoms_move_out_from_slab_middle_A": {"N": -0.07, "Sc": -0.1, "Y": 0.11}}, "ground_state": {"method": "r²SCAN", "program": "dft", "energy_above_hull_meV_per_atom": 39, "magnetic_order": "none"}, "notes_on_the_results": {"notes": ["The remaining notes are on the crystal's structure and ground state.", "In r²SCAN, a gap as narrow as this crystal's is often half the real one, or less."]}, "run_times": {"this_property": ["The learned potential PET-OMat, first guess at the structure, which DFT may not use (12 atoms): 10 s on 4 vCPUs (AMD EPYC).", "The learned potential PET-OMat, screening and relaxations of candidate slabs, 3 runs (at most 128 atoms): from 37 s (1 face) to 3.5 min (17 faces) on 16 vCPUs, summing to 4.8 min.", "r²SCAN relaxation in a fixed cell (60 atoms, 12 k-points, cell with vacuum, 5 steps): 22 s on 16 vCPUs (AMD EPYC).", "r²SCAN single point, 3 runs: from 17 s (12 atoms, 225 k-points) to 55 s (60 atoms, 16 k-points, cell with vacuum) on 4 vCPUs, summing to 1.9 min.", "r²SCAN relaxation in a fixed cell, 7 runs (12 k-points, cell with vacuum): from 23 s (48 atoms, 5 steps) to 56 s (96 atoms, 4 steps) on 16 vCPUs (AMD EPYC), summing to 4.8 min.", "r²SCAN single point, 12 runs (cell with vacuum): from 9 s (48 atoms, 6 k-points) to 61 s (72 atoms, 20 k-points) on 16 vCPUs (AMD EPYC), summing to 6.4 min.", "r²SCAN single point (12 atoms, 220 k-points): 22 s on 4 vCPUs (AMD EPYC).", "r²SCAN single point with band energies, 4 runs (cell with vacuum): from 64 s (96 atoms, 15 k-points, bands at 14 k-points) to 96 s (96 atoms, 16 k-points, bands at 17 k-points) on 16 vCPUs (AMD EPYC), summing to 5.3 min.", "r²SCAN single point with band energies, 2 runs (12 atoms, bands at 1 k-point): 11 s (5×5×5 k-mesh) and 11 s (135 k-points) on 4 vCPUs (AMD EPYC).", "HSE06 single point with band energies (12 atoms, 5×5×5 k-mesh, bands at 2 k-points): 19 s on 16 vCPUs (AMD EPYC).", "HSE06 single point, 4 runs (6 k-points, cell with vacuum): from 75 s (48 atoms) to 2.1 min (60 atoms) on 16 vCPUs (AMD EPYC), summing to 6.7 min.", "Together these used 7.8 vCPU-hours.", "These runs were for 4 cuts of its faces together."]}}